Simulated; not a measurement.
{"formula": "KRuF6", "space_group": "R-3m", "property": "magnetocrystalline anisotropy and orbital moments", "method": {"name": "r²SCAN with spin–orbit coupling, in the projected form, by second variation", "program": "dft", "known_error": "On insulators with first-row d³ or high-spin d⁵ ions in our tests, it missed the measured anisotropy by up to 0.35 meV per magnetic atom. On eight of those in the DFT code, second variation missed by up to 0.13 meV, which was half of that crystal's measured value, and gave the wrong sign for one with a tiny anisotropy. r²SCAN has no unique form for spins that can tilt. On 60 random magnets with small cells, in the DFT code but with older PAW data and coarser k-meshes, the spin–orbit part in its multicollinear form, which we trust less, differed from the projected form's by a median of 21%, and had the other sign for 6. In the projected form, second variation came within 10% of self-consistent runs for 56 of the 58 of those that had both."}, "notes": ["In the calculated order, spins are opposed in all of the Ru–Ru pairs at 4.98 Å and in none at 6.52 Å. The real crystal's pattern can be another.", "With 4d and 5d ions we have set three insulators against measurements, whose sizes are uncertain by a factor of two or three. For SrRu₂O₆ and NaOsO₃ r²SCAN gave the measured easy axis, but a smaller size, by up to about five times, or fifteen with canting left out. For (NH₄)₂ReF₆, with rubidium standing in for its ammonium, it gave about twice the size that a powder's susceptibility suggests, and the other sign.", "The anisotropy is for 0 K, and includes the dipolar energy. We haven't tested the orbital moments against measurements.", "The remaining notes are on the crystal's structure and ground state.", "r²SCAN can choose the wrong magnetic order, or give one to a crystal that really has none."], "caution": "The crystal's structure or ground state is in some doubt; see the notes after the results.", "values": {"anisotropy_constant_MJ_per_m3": -0.51, "anisotropy_energy_meV_per_magnetic_atom": -0.38, "easy_plane_at_right_angles_to": "c", "direction_is_clear_of_the_known_error": true, "orbital_moments_μB": {"spins along c": {"Ru": -0.026, "F": 0.004}, "spins along a": {"Ru": -0.029, "F": 0.004}}}, "structure": {"cell": {"a": 7.52, "c": 7.303}, "sites": [["K", "3a", 0, 0, 0], ["Ru", "3b", 0, 0, 0.5], ["F", "18h", 0.1155, 0.8845, 0.6515]], "relaxed_in": "r²SCAN", "starting_structure": "a calculated one from the Materials Project"}, "ground_state": {"method": "r²SCAN", "program": "dft", "energy_above_hull_meV_per_atom": 0, "magnetic_order": "antiferromagnetic"}, "notes_on_the_results": {"notes": ["Spin–orbit coupling is added to the collinear state by second variation. In r²SCAN the spin moments within atomic spheres are Ru ±1.62, F ±0.12 μB. Without spin–orbit coupling, and on a rough k-mesh, the gap is about 2.3 eV.", "The spins lie in the plane at right angles to c. Along c they cost 0.380 meV per magnetic atom more, so K = −0.51 MJ/m³.", "In meV per magnetic atom, the energy along a less that along c is made of −0.386 from spin–orbit coupling in second variation and +0.006 from the dipolar fields between the atoms (without a sample's shape). Half the change in each element's spin–orbit energy is K −0.001, Ru −0.376, F −0.005. That splits what two elements cause together equally between them, and would add up to the first part if second order were exact.", "Orbital moments are means over a site's atoms, projected on orthogonalised (Löwdin) atomic orbitals, in second variation, and positive where parallel to the atom's spin.", "The dipolar part is summed over the spin density of the run without spin–orbit coupling. It leaves out each atom's field on itself, taking an atom to be all the points that lie nearest to it. With touching spheres as the atoms, it would be +0.004 meV per magnetic atom, in place of +0.006.", "In its projected form, r²SCAN sees the spin density only along the direction that is being tested, so a tilt of the spins away from that direction has no exchange field.", "The finest k-mesh has 400 points, with a smearing of 0.05 eV. The directions are compared by their free energies at that smearing. The PAW data and the cutoff, of 627 eV, are the defaults of the DFT code.", "The remaining notes are on the crystal's structure and ground state.", "Without a U, the gap in r²SCAN of a compound with moments on an open d shell can be several times too narrow.", "The ground state leaves out spin–orbit coupling, which is strong on Ru, and can change or remove the moments, and with them the order and any gap."]}, "run_times": {"this_property": ["r²SCAN single point (16 atoms, 50 k-points, spin-polarised): 13 s on 4 vCPUs (Intel Xeon).", "NumPy and SciPy, dipolar sum over the spin density: 11 s on 4 vCPUs (Intel Xeon).", "r²SCAN single point with force-theorem magnetic anisotropy, continued from the converged state, 2 runs (16 atoms, 50 k-points, spin-polarised): 46 s and 2.8 min (400-point k-mesh for the non-self-consistent bands) on 4 vCPUs (Intel Xeon).", "Together these used 16 vCPU-minutes."]}}